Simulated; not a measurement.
{"property": "segregation of a dopant, solute or vacancy to a planar fault", "host": "Au", "host_structure": "fcc", "fault": "intrinsic stacking fault on (1 1 1)", "guest": "In on a site of Au", "series": ["Guests on sites of Au at the intrinsic stacking fault on (1 1 1) in fcc Au"], "definition": "A segregation energy is that of the cell with the guest at a site, less that with it at the reference, 13.1 Å from the fault's middle. A negative one means that the fault binds the guest.", "method": "r²SCAN in VASP 6.6.1, with plane waves and PAW, in a fixed periodic cell of 132 sites, in which the faults lie 26 Å apart and the guest 10.1 Å from its images. The learned potential PET-MAD, which knows no charge, relaxed 15 starts, with the guest or its neighbours pushed off each site. r²SCAN relaxed every atom, from each ideal site, with no shake to break a start's symmetry. It took the PAW files Au and In_d, and our own optimiser moved the atoms. Any Bader charges are critic2's, on VASP's grid, and any moments are within the PAW spheres. The plane waves had a cutoff of 350 eV, with Gaussian smearing of 0.2 eV, and energies are taken to zero width. It was relaxed on 4×4×1 k-points, and its energy is on 6×6×2. Each final structure was run with and without spin, on the coarser mesh, and the lower state kept. PBEsol and RPBE repeated the main sites as single points on r²SCAN's structures, at 350 and 350 eV. The structures were scaled by 0.989 for PBEsol and 1.017 for RPBE, which brings the pure host to that functional's own volume. There is no spin–orbit coupling, and no vibration or temperature. Neighbours are listed out to 3.56 Å, or to 1.22 times the nearest one's distance if that is more. The clean fault's and the perfect crystal's values are from smaller cells, with their own meshes and cutoffs.", "known_errors": "No segregation energy has been checked directly. The changes that they imply in an intrinsic fault's energy missed their check against four measured alloys of Cu and Ag, with 5 to 10% of solute: all fell, as measured, but the median error was 75% (8 mJ/m²), and the three of Cu fell too far. Wider or longer cells, or denser k-meshes, moved the energies of ten substitutional solutes in nonmagnetic elemental metals by 0.005 eV (5%) on average, and at most by 0.02. Larger cells weren't tried in compounds. A search with three times the starts and no symmetry changed one of 13 cases drawn at random, none of them an interstitial, by over 0.01 eV. That was Ni in TiN, by 0.06, which can leave its site in several directions. A metal's expansion is an estimate, corrected by the finer mesh's stress and a guessed stiffness, and can differ by 0.05 Å from its relaxed structure's. Any checks and tests that are quoted were made in another program, our DFT code, on like cells. On six nonmagnetic solutes in metals, the two programs' segregation energies differed on average by 0.005 eV (6%) in r²SCAN, and 0.006 (9%) in PBEsol and RPBE.", "segregation_energy_on_the_site_nearest_the_fault's_middle_eV": {"r2SCAN": -0.065, "PBEsol": -0.094, "RPBE": -0.058}, "agreement": "The methods agree on the sign. They span 0.036, or 50% of their mean size.", "sites": [{"height_ang": -1.2, "segregation_energy_eV": {"r2SCAN": -0.065, "PBEsol": -0.094, "RPBE": -0.058}, "r2SCAN": {"without_the_guest": {"stacking": "hexagonal", "neighbours_ang": "6 Au at 2.918, 3 Au at 2.926, 3 Au at 2.936"}, "neighbours_ang": "6 Au at 2.927, 3 Au at 2.937, 3 Au at 2.948", "move_off_the_site_ang": 0.02, "bader_charge_e": 1.0, "segregation_on_the_coarser_mesh_eV": -0.093}}, {"height_ang": -3.59, "segregation_energy_eV": {"r2SCAN": -0.03, "PBEsol": -0.049, "RPBE": -0.025}, "r2SCAN": {"without_the_guest": {"stacking": "cubic", "neighbours_ang": "9 Au at 2.918, 3 Au at 2.926"}, "neighbours_ang": "6 Au at 2.924, 6 Au at 2.937", "move_off_the_site_ang": 0.01, "bader_charge_e": 1.0, "segregation_on_the_coarser_mesh_eV": -0.049}}, {"height_ang": -5.98, "segregation_energy_eV": {"r2SCAN": -0.005}, "r2SCAN": {"without_the_guest": {"stacking": "cubic", "neighbours_ang": "12 Au at 2.918"}, "neighbours_ang": "6 Au at 2.924, 6 Au at 2.933", "move_off_the_site_ang": 0.0, "bader_charge_e": 1.0, "segregation_on_the_coarser_mesh_eV": -0.017}}, {"height_ang": -10.74, "segregation_energy_eV": {"r2SCAN": 0.001}, "r2SCAN": {"without_the_guest": {"stacking": "cubic", "neighbours_ang": "12 Au at 2.918"}, "neighbours_ang": "6 Au at 2.924, 6 Au at 2.932", "move_off_the_site_ang": 0.0, "bader_charge_e": 1.0, "segregation_on_the_coarser_mesh_eV": -0.001}}, {"height_ang": -13.13, "role": "the reference", "stands_at_eV": 0.0, "r2SCAN": {"without_the_guest": {"stacking": "cubic", "neighbours_ang": "12 Au at 2.918"}, "neighbours_ang": "6 Au at 2.924, 6 Au at 2.933", "move_off_the_site_ang": 0.0, "bader_charge_e": 1.0}}], "change_in_the_fault's_energy_for_each_percent_of_those_sites_mJ_per_m2": {"about": "It's an estimate for dilute guests spread at random, with no segregation. One part sums the energies on the 6 atomic planes of Au nearest the fault, and is uncertain by about 0.7, from the reference alone. The other is from the fault's own stress, as each per cent changes the lattice by +0.065%, taken as alike along all axes.", "r2SCAN": -3.3, "its_parts": {"from_the_sites": -4.4, "from_the_lattice": 1.0}}, "relaxation_volume_at_the_reference_from_the_cell's_pressure_r2SCAN_ang3": 3.4, "clean_fault_r2SCAN": {"energy_mJ_per_m2": 30.9, "expansion_along_the_normal_ang": 0.04, "volume_for_each_site_ang3": 17.6}, "perfect_crystal_r2SCAN": {"space_group": "Fm-3m (225)", "unstrained_cell_to_which_the_indices_refer": {"a_ang": 4.127, "b_ang": 4.127, "c_ang": 4.127, "alpha": 90.0, "beta": 90.0, "gamma": 90.0}, "bulk_modulus_at_fixed_shape_and_sites_GPa": 155}, "structures_r2SCAN": {"about": "The atoms are those nearest the guest, in Å from it, with z along the fault's normal.", "cell_ang": [[8.754, -5.054, 0.0], [0.0, 10.108, 0.0], [0.0, 0.0, 26.255]], "at_a_height_of_-1.2_ang": ["In 0.000 0.000 0.000", "Au 1.466 2.534 -0.018", "Au 2.927 0.002 -0.018", "Au -1.462 -2.536 -0.018", "Au 1.462 -2.536 -0.018", "Au -2.927 0.002 -0.018", "Au -1.466 2.534 -0.018", "Au 1.468 0.848 2.399", "Au 0.000 -1.696 2.399", "Au -1.468 0.848 2.399", "Au 1.463 0.845 -2.417", "Au 0.000 -1.689 -2.417", "Au -1.463 0.845 -2.417", "Au -2.917 -1.684 2.397", "Au 2.917 -1.684 2.397", "Au 0.000 3.368 2.397", "Au -2.918 -1.685 -2.417", "Au 2.918 -1.685 -2.417", "Au 0.000 3.370 -2.417", "Au 0.000 0.000 4.789", "Au -4.374 -2.525 -0.018", "Au 0.000 5.051 -0.018", "Au 4.374 -2.525 -0.018", "Au 1.459 -4.220 2.395", "Au -2.925 3.373 2.395", "Au 1.458 -4.218 -2.419", "Au -2.924 3.372 -2.419", "Au -1.458 -0.842 -4.801", "Au 0.000 1.683 -4.801", "Au 1.458 -0.842 -4.801"], "at_the_reference": ["In 0.000 0.000 0.000", "Au 1.462 2.532 0.000", "Au 2.924 0.000 0.000", "Au -1.462 -2.532 0.000", "Au 1.462 -2.532 0.000", "Au -2.924 0.000 0.000", "Au -1.462 2.532 0.000", "Au 1.463 0.845 -2.397", "Au -1.463 -0.845 2.397", "Au 1.463 -0.845 2.397", "Au 0.000 -1.690 -2.397", "Au 0.000 1.690 2.397", "Au -1.463 0.845 -2.397", "Au 2.921 1.686 2.394", "Au -2.921 -1.686 -2.394", "Au 0.000 -3.373 2.394", "Au 2.921 -1.686 -2.394", "Au -2.921 1.686 2.394", "Au 0.000 3.373 -2.394", "Au -4.377 -2.527 0.000", "Au 0.000 5.054 0.000", "Au -4.377 2.527 0.000", "Au 2.921 -3.371 2.391", "Au 1.459 -4.215 -2.391", "Au -1.459 4.215 2.391", "Au -2.921 3.371 -2.391", "Au 1.459 0.842 4.779", "Au -1.459 -0.842 -4.779", "Au 0.000 -1.685 4.779", "Au 1.459 -0.842 -4.779"]}, "run_times": ["r²SCAN relaxation of the perfect crystal, in VASP (1 atoms): 424 s on 16 vCPUs (AMD EPYC).", "r²SCAN relaxation of a fault, with single points of it and of the perfect crystal, in VASP (11 atoms): 1,993 s on 32 vCPUs (AMD EPYC).", "a search of a guest's sites and forms on the learned potential PET-MAD (132 atoms): 31 s on 16 vCPUs (Intel Xeon).", "r²SCAN runs of the wide cell without a guest, in VASP, 2 runs (132 atoms): 4,053 to 7,513 s each on 32 vCPUs (AMD EPYC).", "r²SCAN relaxation and single point of a guest at one site, in VASP, 5 runs (132 atoms): 5,867 to 9,342 s each on 32 vCPUs (AMD EPYC).", "PBEsol search for the perfect crystal's volume, in VASP (1 atoms): 59 s on 16 vCPUs (Intel Xeon).", "PBEsol single points on r²SCAN's structures, in VASP, 3 runs (132 atoms): 2,875 to 3,162 s each on 32 vCPUs (AMD EPYC, Intel Xeon).", "RPBE search for the perfect crystal's volume, in VASP (1 atoms): 77 s on 16 vCPUs (Intel Xeon).", "RPBE single points on r²SCAN's structures, in VASP, 3 runs (132 atoms): 3,080 to 5,575 s each on 32 vCPUs (AMD EPYC, Intel Xeon)."]}